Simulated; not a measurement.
{"formula": "Ta4Nb5Rh", "space_group": "P4/mmm", "property": "Bader charges", "method": {"name": "r²SCAN, with Bader's analysis of the density", "program": "our DFT code", "known_error": "In our tests on over 100 crystals, our DFT code's and VASP's mean charges of an element differed by 0.01 e in the median, and by about 0.3 e at most, in perchlorates, where our DFT code's match a calculation with all the electrons."}, "notes": ["Sites are numbered by element in the order of the structure's list, and are given only where an element's atoms differ by 0.05 e or more.", "A Bader charge is not an oxidation state: in a salt it's usually smaller, and in an alloy it also counts how the atoms share the space.", "Our own script averages the atoms' charges, and gives any maximum of the density on a bond between two like atoms of a non-metal or metalloid to those atoms.", "Electrons between the atoms, as in an electride, count as an atom's unless the density has a maximum there.", "The values leave out spin–orbit coupling."], "structure": {"cell": {"a": 3.279, "c": 16.343}, "sites": [["Ta", "2g", 0, 0, 0.1013], ["Ta", "2g", 0, 0, 0.3044], ["Nb", "1c", 0.5, 0.5, 0], ["Nb", "2h", 0.5, 0.5, 0.2053], ["Nb", "2h", 0.5, 0.5, 0.4048], ["Rh", "1b", 0, 0, 0.5]], "relaxed_in": "r²SCAN", "starting_structure": "a calculated one from the Alexandria database"}, "values": {"mean_charges_e": {"Ta": -0.06, "Nb": 0.3, "Rh": -1.25}, "charges_of_unlike_sites_e": {"Nb1": 0.08, "Nb2": 0.13, "Nb3": 0.59}, "mean_basin_volumes_Å3": {"Ta": 18.4, "Nb": 16.5, "Rh": 19.6}}, "ground_state": {"method": "r²SCAN", "program": "our DFT code", "energy_above_hull_meV_per_atom": 68, "magnetic_order": "none"}, "run_times": {"this_property": ["Our DFT code, r²SCAN single point with Bader charges (10 atoms, 484 k-points): 34 s on 4 vCPUs (AMD EPYC)."]}}